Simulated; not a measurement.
{"formula": "CaPuBr6", "space_group": "R-3", "property": "effective masses", "method": {"name": "r²SCAN+rVV10 without spin–orbit coupling or phonons, as the bare bands' conductivity masses, averaged over each edge's carriers at 300 K", "program": "The DFT code and BoltzTraP2 26.3.1", "known_error": "We have no test on magnets or on bands as narrow as its electrons', whose masses depend strongly on the functional, and whose real carriers often hop as small polarons."}, "notes": ["A carrier's mass is the harmonic mean over directions.", "The distance to the next band is the least at one k-point, among the states within 0.1 eV of the edge.", "A density-of-states mass is that of one band with both spins which would hold as many carriers.", "The moments are held in their order, which a real crystal may have lost at 300 K. Another order, even of nearly the same energy, can halve or double a heavy mass.", "In reality an actinide's 5f bands are much changed by spin–orbit coupling and by correlation, which are left out, so the figures for any edge that is made of them are only a rough guide.", "Coordinates of k are in the reciprocal axes of the conventional cell.", "The remaining notes are on the crystal's structure and ground state.", "A partly filled 5f shell has several states in r²SCAN, and a calculation can end in one that is up to 0.1 eV per atom above the lowest, with another gap and another ranking of the magnetic orders.", "r²SCAN puts the filled 5f levels of plutonium too high and the empty ones too low, so the real gap may be much wider than r²SCAN's, as it was by 1.5 to 2 eV in our tests of three dioxides.", "r²SCAN+rVV10 can choose the wrong magnetic order, or give one to a crystal that really has none."], "caution": "Some of these results are doubtful; see the notes after them.", "structure": {"cell": {"a": 6.828, "c": 19.542}, "sites": [["Ca", "3a", 0, 0, 0], ["Pu", "3b", 0, 0, 0.5], ["Br", "18f", -0.0163, 0.3187, 0.5829]], "relaxed_in": "r²SCAN+rVV10", "starting_structure": "a calculated one from the Alexandria database"}, "values": {"electron_mass_mₑ": 14, "electron_masses_by_direction_mₑ": {"in the ab plane": 26, "along c": 7.7}, "electron_density_of_states_mass_mₑ": 6.6, "effective_density_of_conduction_states_at_300_K_per_cm3": 4.2e+20, "conduction_bottom_at": "zone-boundary point k = (0, 0, 1.5)", "distance_to_the_next_conduction_band_of_its_spin_eV": 0.22, "distance_to_the_conduction_bottom_of_the_other_spin_eV": 1.2, "hole_mass_mₑ": 2.3, "hole_masses_by_direction_mₑ": {"in the ab plane": 5.1, "along c": 1.1}, "hole_density_of_states_mass_mₑ": 1.8, "effective_density_of_valence_states_at_300_K_per_cm3": 5.9e+19, "valence_top_at": "Γ", "distance_to_the_next_valence_band_of_its_spin_eV": 0.09, "distance_to_the_valence_top_of_the_other_spin_eV": 0.4}, "ground_state": {"method": "r²SCAN+rVV10", "program": "dft", "energy_above_hull_meV_per_atom": 21, "magnetic_order": "ferromagnetic", "kind_of_order_is_decided_in_this_method": false}, "notes_on_the_results": {"notes": ["The gap of these bands, 0.82 eV, is well under HSE06's, 2.02, so their edges may be other states than the real ones, or have other shapes.", "The remaining notes are on the crystal's structure and ground state.", "The ground state's moments on plutonium are the spins alone, without the orbital moments that spin–orbit coupling brings. The real moments on plutonium, and their order, may be quite different, or they may vanish.", "The magnetic order is undecided, since the lowest states are too close to rank with confidence.", "The gap depends on the order: in r²SCAN+rVV10 and on the same k-points, another state, with opposed spins and no net moment, has a gap that is 0.11 eV wider."]}, "run_times": {"this_property": ["r²SCAN+rVV10 single point with band energies, 5 runs (8 atoms, 200 k-points, spin-polarised): from 20 s (bands at 40 k-points) to 67 s (bands at 320 k-points) on 16 vCPUs, summing to 4.0 min.", "BoltzTraP2, band interpolation and Boltzmann transport (8 atoms, 10 bands, 307 irreducible k-points): 7 s on 4 vCPUs (Intel Xeon).", "Together these used 64 vCPU-minutes."]}}